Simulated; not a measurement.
{"formula": "Gd2SnH2", "space_group": "I4/mmm", "property": "relaxed structure and formation energy", "method": {"name": "r²SCAN", "program": "dft", "known_error": "On compounds other than oxides and halides in our tests, it missed measured formation enthalpies by 0.06 eV per atom and volumes by 1.6% on average. Its competing phases and elements may have used any of our builds. Put on one zero, their energies agreed within 0.13 meV per atom in nine of ten, but about one magnetic run in fifty ended in another state."}, "notes": ["A learned potential took the relaxation's first steps, and DFT finished it. No distortion of lower symmetry was looked for, except any that an order of spins or orbitals brings, so the crystal may be unstable against one.", "The values with spin–orbit coupling rest on a further run, with no atom moved and the spins started along c. All the others leave it out.", "The hull is built from a list of measured and predicted phases of these elements, in the same method. Most of those were relaxed by a learned potential and then loosely by DFT, which in a few left the potential's cell as it was.", "The states at the Fermi level are averaged over about 0.1 eV.", "The formation energy leaves out zero-point energy, which matters with so much hydrogen.", "Our list of phases has no other structure of this formula, so none was compared.", "r²SCAN can choose the wrong magnetic order in a metal."], "caution": "Some of these results are doubtful; see the notes after them.", "values": {"formation_energy_eV_per_atom": -0.79, "energy_above_hull_meV_per_atom": 0, "cohesive_energy_eV_per_atom": 3.98, "band_gap_eV": 0.0, "states_at_fermi_level_per_eV_per_atom": 0.09, "unenhanced_sommerfeld_coefficient_mJ_per_K2_per_mol_of_atoms": 0.21, "density_g_per_cm3": 8.17, "volume_Å3_per_atom": 17.68, "magnetic_order": "antiferromagnetic", "kind_of_order_is_decided_in_this_method": true, "net_moment_μB_per_formula_unit": 0.0, "formation_energy_with_spin_orbit_eV_per_atom": -0.793, "band_gap_with_spin_orbit_eV": 0.0, "states_at_fermi_level_with_spin_orbit_per_eV_per_atom": 0.08, "dimensions_of_bonding": 3, "is_polar": false, "nearest_neighbours_Å": {"Gd–H": 2.28, "Gd–Sn": 3.29}, "neighbours": {"Gd": "4 H at 2.28 Å, 4 Sn at 3.29 Å and 5 Gd (1 at 3.34 and 4 at 3.56 Å) [1 more Sn at 3.81 Å]", "Sn": "8 Gd at 3.29 Å [2 more Gd at 3.81 Å]", "H": "4 Gd at 2.28 Å"}, "lowest_mixture_of_other_formulas": [{"formula": "GdH2", "space_group": "Fm-3m", "share_of_atoms": 0.6, "formation_energy_eV_per_atom": -0.742, "structure_is_from": "the Materials Project"}, {"formula": "GdSn", "space_group": "Cmcm", "share_of_atoms": 0.4, "formation_energy_eV_per_atom": -0.815, "structure_is_by_analogy": true}], "energy_above_that_mixture_meV_per_atom": -19}, "structure": {"cell": {"a": 4.017, "c": 10.96}, "sites": [["Gd", "4e", 0, 0, 0.3476], ["Sn", "2a", 0, 0, 0], ["H", "4d", 0, 0.5, 0.25]], "relaxed_in": "r²SCAN", "before_relaxation": {"source": "a calculated one, made by putting other elements into a structure from the Materials Project or the Crystallography Open Database and relaxing it with the learned potential PET-OMat", "space_group": "I4/mmm", "cell": {"a": 3.795, "c": 12.833}, "sites": [["Gd", "4e", 0, 0, 0.3514], ["Sn", "2a", 0, 0, 0], ["H", "4d", 0, 0.5, 0.25]]}}, "notes_on_the_results": {"notes": ["The crystal's relaxation moved far from the starting structure.", "Through its 4 H, Gd shares edges with 4 Gd, and corners with 4 Gd (Gd–H–Gd 124°). That count leaves out Sn.", "The formation energy is relative to ferromagnetic hcp Gd, grey Sn and H₂ molecules.", "In its magnetic order, a distortion strains the crystal by up to 0.2%, which is averaged out in the structure that is given.", "It has no gap, as the valence and conduction bands overlap, by at least 0.30 eV.", "With spin–orbit coupling it has no gap, as the valence and conduction bands overlap by at least 0.21 eV. Without it there is none, as they overlap by at least 0.30 eV. The two overlaps come from different k-points, so a change in them needn't all be the coupling's."]}, "run_times": {"relaxation_and_ground_state": ["r²SCAN single point, 14 runs (spin-polarised): from 8 s (5 atoms, 512 k-points, light settings) to 24 s (5 atoms, 972 k-points) on 4 vCPUs (Intel Xeon), summing to 3.5 min.", "r²SCAN single point, 4 runs (10 atoms, spin-polarised): from 7 s (288 k-points, light settings) to 14 s (540 k-points) on 16 vCPUs (Intel Xeon), summing to 38 s.", "r²SCAN relaxation (5 atoms, 400 k-points, spin-polarised, 8 steps): 23 s on 4 vCPUs (Intel Xeon).", "r²SCAN relaxation, 2 runs (spin-polarised): 9 s (5 atoms, 512 k-points, 4 steps) and 27 s (10 atoms, 540 k-points, 5 steps) on 16 vCPUs (Intel Xeon).", "r²SCAN single point with band energies, 3 runs (10 atoms, 540 k-points, spin-polarised): from 18 s (bands at 64 k-points) to 36 s (bands at 314 k-points) on 16 vCPUs (Intel Xeon), summing to 72 s.", "r²SCAN single point with density of states (10 atoms, 135 k-points, 1,080-point k-mesh for the density of states, spin-polarised): 13 s on 16 vCPUs (Intel Xeon).", "r²SCAN+SOC single point with density of states (10 atoms, 135 k-points, 1,080-point k-mesh for the density of states): 2.2 min on 16 vCPUs (AMD EPYC).", "r²SCAN+SOC single point with band energies (10 atoms, 135 k-points, bands at 12 k-points): 25 s on 16 vCPUs (Intel Xeon).", "Together these used 1.7 vCPU-hours."]}}